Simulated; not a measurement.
{"material": "amorphous Ga₂Ge₂O₇ on monolayer WSe₂", "family": "amorphous insulators on monolayer channels", "design": {"channel": "WSe2", "host": "Ga", "guest": "Ge", "share": 0.5, "nitrogen": 0}, "what": "one periodic stack of amorphous Ga₂Ge₂O₇ and monolayer WSe₂, with two interfaces", "formula": "Ga26W12Ge26H8O95Se24", "method": "A stack is periodic, with one perfect trigonal prismatic sheet of 12 formula units between the two faces of a film of the insulator. The film was melted and quenched alone by the learned potential PET-MAD, with every mass set to 25 u, and four hydrogens on each face, which extra anions balance (two H₂O in an oxide). Restraints kept it within 21 Å, the anions apart, and each hydrogen on an anion near its face. That potential, with D3's dispersion, laid the sheet on the film and set the stack's height. Then r²SCAN+rVV10 relaxed its atoms for up to about eight steps at Γ, and r²SCAN at one other k-point lined up the sheet and the film's middle by the potentials at their atoms. The insulator's edges are medians over 6 cells of the glass alone, which PET-MAD quenched and r²SCAN relaxed. They are from PBE0 with 1/ε∞ of exact exchange, in one snapshot of PET-MAD's zero-point and 300 K vibrations. The sheet is cut from the 2H crystal, as r²SCAN+rVV10 relaxes that. Its edges are the free sheet's in HSE06, each moved as spin–orbit coupling moves r²SCAN's. The code is our DFT code, but for the crystal, the spin–orbit shifts and the glass's ε∞, which are VASP's.", "check_against_measurements": {"summary": "This method failed its check, against 20 barriers for holes by photoemission on MoS₂ and WS₂ of one or more layers. A change of insulator was 1.31 eV off (root mean square), where 0.5 was allowed and predicting no change gives 1.28. The values were 1.0 eV off, and the worst, one each of TiO₂ and ZnO, 2.5 eV. Three changes of channel on silica were 0.95 eV off, against 0.57. Six conduction edges by internal photoemission were from 0.4 eV too low to 1.4 eV too high. These figures are from before hydrogen was tethered to the anions in the melt. The channel's gap, which the barrier for electrons subtracts, is unchecked, as are the density, the permittivity and the bonds.", "properties": {}}, "caveats": ["The barriers rest on the dipoles of the film's faces, which the potential and the assumed amount of hydrogen set, and the standard errors leave that out. The potential feels no long-range field, and nothing keeps a film unpolarised. So a stack's barriers are for the film's middle, between faces whose own can differ by 2 eV. An insulator that is grown on a sheet may meet it quite differently, and its screening of the sheet's gap isn't included.", "A stack has a gap if r²SCAN gives it over 0.3 eV at its one k-point. The others are averaged in, and the mean is unsound if they are the majority.", "By our own rule, a cell is partly crystallised if its cations' strongest Bragg peak is over half a perfect crystal's. Glassy ones have 0.15 to 0.4 of it, and some lie between.", "The hybrid's gaps of these glasses can miss those of real films by about 2 eV either way. Silica's is 9.9 eV against a measured 8.9 (Afanas'ev and Stesmans, 2000).", "The quick quench leaves defects in some films, such as molecules of water, or silicon with under four anions."], "this_stack": {"electron_barrier_ev": -1.25, "hole_barrier_ev": 5.189, "r2scan_gap_at_one_k_point_ev": 0.456}, "mean_of_all_stacks": {"electron_barrier_ev": -0.627, "hole_barrier_ev": 4.566, "percent_with_a_gap": 93.75}, "partly_crystallised": false, "strongest_bragg_peak_of_the_cations": 0.21, "closest_pair_across_without_hydrogen": {"atoms": "Se–O", "angstrom": 3.03}, "hydrogens_on_no_anion": 0, "oxygens_with_two_or_more_hydrogens": 0, "quench_ps": 14.4, "structure_from_learned_potential": {"lattice_angstrom": [[11.424, 0.0, 0.0], [-5.712, 9.894, 0.0], [0.0, 0.0, 26.952]], "sites_fractional": [["W", 0.1897, 0.6509, 0.059], ["Se", 0.8564, 0.3185, 0.9969], ["Se", 0.8577, 0.3187, 0.1202], ["W", 0.3573, 0.9856, 0.0591], ["Se", 0.023, 0.6514, 0.9975], ["Se", 0.0233, 0.6519, 0.1204], ["W", 0.1899, 0.1513, 0.0582], ["Se", 0.8575, 0.8187, 0.9964], ["Se", 0.8559, 0.8179, 0.1199], ["W", 0.3561, 0.4847, 0.0574], ["Se", 0.0234, 0.1516, 0.9966], ["Se", 0.0228, 0.1512, 0.1196], ["W", 0.5238, 0.8187, 0.0587], ["Se", 0.1892, 0.4854, 0.9964], ["Se", 0.1907, 0.4841, 0.1198], ["W", 0.5247, 0.3187, 0.0581], ["Se", 0.1907, 0.9844, 0.9971], ["Se", 0.1896, 0.9855, 0.1204], ["W", 0.6903, 0.6518, 0.058], ["Se", 0.3569, 0.3174, 0.9961], ["Se", 0.3579, 0.3191, 0.1189], ["W", 0.8564, 0.9847, 0.0582], ["Se", 0.5236, 0.6527, 0.9963], ["Se", 0.5224, 0.6501, 0.1189], ["W", 0.69, 0.1521, 0.0589], ["Se", 0.3569, 0.818, 0.9983], ["Se", 0.3569, 0.8181, 0.1206], ["W", 0.8561, 0.4849, 0.0588], ["Se", 0.5234, 0.1512, 0.9972], ["Se", 0.524, 0.153, 0.1208], ["W", 0.023, 0.8184, 0.0587], ["Se", 0.6907, 0.4854, 0.9963], ["Se", 0.6897, 0.486, 0.1202], ["W", 0.0236, 0.3185, 0.0583], ["Se", 0.6895, 0.9855, 0.9969], ["Se", 0.6906, 0.985, 0.1205], ["O", 0.3021, 0.3434, 0.7524], ["Ge", 0.2322, 0.424, 0.4153], ["Ge", 0.8678, 0.6747, 0.6395], ["Ge", 0.7616, 0.8192, 0.2646], ["O", 0.3729, 0.6384, 0.2271], ["O", 0.1171, 0.8666, 0.3164], ["O", 0.8783, 0.9603, 0.2325], ["O", 0.7133, 0.1196, 0.3058], ["Ga", 0.5878, 0.5209, 0.6675], ["O", 0.3833, 0.9703, 0.9037], ["O", 0.584, 0.9722, 0.3969], ["O", 0.0204, 0.7896, 0.6656], ["Ge", 0.423, 0.0223, 0.723], ["O", 0.6218, 0.452, 0.5595], ["O", 0.0188, 0.3607, 0.8045], ["Ge", 0.4813, 0.477, 0.3498], ["Ge", 0.5124, 0.6502, 0.2563], ["Ga", 0.0382, 0.5047, 0.4633], ["Ge", 0.8102, 0.9148, 0.7712], ["O", 0.6522, 0.9219, 0.6712], ["O", 0.8351, 0.8808, 0.5478], ["Ge", 0.581, 0.3304, 0.3935], ["O", 0.9158, 0.0622, 0.3539], ["O", 0.6576, 0.6971, 0.2189], ["O", 0.6453, 0.8674, 0.7923], ["O", 0.3661, 0.5164, 0.3749], ["Ga", 0.1898, 0.3386, 0.5405], ["O", 0.5545, 0.6006, 0.8343], ["O", 0.9582, 0.5647, 0.319], ["O", 0.367, 0.1126, 0.7574], ["O", 0.5231, 0.1523, 0.392], ["O", 0.4572, 0.7821, 0.8703], ["O", 0.278, 0.4533, 0.4769], ["Ge", 0.513, 0.7239, 0.821], ["O", 0.2617, 0.8364, 0.818], ["O", 0.1092, 0.8537, 0.4699], ["Ga", 0.3698, 0.6319, 0.5026], ["O", 0.4676, 0.5176, 0.6236], ["O", 0.3686, 0.6334, 0.7801], ["Ga", 0.7887, 0.896, 0.6521], ["Ge", 0.7067, 0.4581, 0.5055], ["O", 0.2734, 0.5381, 0.5599], ["O", 0.5297, 0.6243, 0.5235], ["O", 0.1741, 0.1176, 0.6873], ["Ge", 0.0938, 0.7561, 0.7976], ["Ga", 0.0854, 0.1945, 0.6553], ["O", 0.2691, 0.7193, 0.6456], ["Ga", 0.3485, 0.2325, 0.7182], ["O", 0.9641, 0.2113, 0.2669], ["Ga", 0.5959, 0.8438, 0.4307], ["O", 0.157, 0.334, 0.6128], ["Ga", 0.9779, 0.482, 0.7794], ["O", 0.0366, 0.8433, 0.8541], ["Ga", 0.6679, 0.5936, 0.7872], ["Ge", 0.8752, 0.1762, 0.3243], ["O", 0.7423, 0.7232, 0.637], ["O", 0.9705, 0.0545, 0.7989], ["O", 0.8228, 0.7562, 0.3109], ["O", 0.6139, 0.8833, 0.5005], ["O", 0.5174, 0.07, 0.5035], ["O", 0.9528, 0.6826, 0.2412], ["Ge", 0.116, 0.8652, 0.4057], ["O", 0.7761, 0.2047, 0.4496], ["O", 0.8913, 0.9302, 0.7105], ["O", 0.9018, 0.4981, 0.4269], ["O", 0.4893, 0.9342, 0.5949], ["Ga", 0.1866, 0.8042, 0.5161], ["O", 0.4873, 0.5024, 0.2866], ["O", 0.7543, 0.5246, 0.6732], ["Ga", 0.6826, 0.3691, 0.7217], ["O", 0.8063, 0.123, 0.5495], ["O", 0.2253, 0.7641, 0.2405], ["Ge", 0.322, 0.8135, 0.8742], ["O", 0.6109, 0.3441, 0.4586], ["O", 0.8613, 0.3925, 0.7258], ["O", 0.4321, 0.3114, 0.3668], ["O", 0.2404, 0.1301, 0.8541], ["O", 0.2075, 0.4548, 0.2964], ["O", 0.61, 0.7946, 0.2957], ["Ge", 0.0913, 0.1268, 0.366], ["O", 0.0356, 0.2775, 0.7036], ["O", 0.1808, 0.1976, 0.3111], ["O", 0.9476, 0.7405, 0.3853], ["Ga", 0.9687, 0.5274, 0.5704], ["O", 0.5165, 0.3347, 0.6888], ["O", 0.6815, 0.4461, 0.7801], ["O", 0.8975, 0.633, 0.5815], ["Ge", 0.9589, 0.7262, 0.3054], ["O", 0.9429, 0.3291, 0.3571], ["O", 0.2513, 0.8375, 0.39], ["O", 0.3385, 0.9953, 0.6652], ["Ga", 0.5938, 0.1043, 0.4433], ["Ga", 0.7077, 0.7584, 0.5078], ["O", 0.601, 0.1439, 0.7174], ["O", 0.7272, 0.7985, 0.4379], ["Ge", 0.7088, 0.0823, 0.6954], ["O", 0.2135, 0.8821, 0.5759], ["O", 0.552, 0.5848, 0.7274], ["O", 0.0667, 0.1582, 0.526], ["O", 0.4172, 0.8723, 0.736], ["Ga", 0.0992, 0.0068, 0.82], ["O", 0.0328, 0.4808, 0.625], ["O", 0.0796, 0.616, 0.5171], ["Ge", 0.8437, 0.2523, 0.5076], ["O", 0.9399, 0.0464, 0.6215], ["Ga", 0.2937, 0.7018, 0.3878], ["O", 0.7119, 0.3695, 0.3508], ["O", 0.1033, 0.9006, 0.7647], ["O", 0.6335, 0.539, 0.3854], ["Ga", 0.2274, 0.5272, 0.6254], ["Ge", 0.9183, 0.055, 0.5549], ["O", 0.2837, 0.5467, 0.6938], ["O", 0.1228, 0.2559, 0.4084], ["O", 0.1889, 0.6735, 0.9042], ["O", 0.7701, 0.6259, 0.483], ["O", 0.4276, 0.0093, 0.2963], ["O", 0.9709, 0.6014, 0.8232], ["O", 0.3452, 0.3265, 0.5429], ["O", 0.0179, 0.3617, 0.5021], ["O", 0.0732, 0.502, 0.2283], ["O", 0.1153, 0.6523, 0.7468], ["Ga", 0.5574, 0.0578, 0.3398], ["Ge", 0.3754, 0.5137, 0.7401], ["Ga", 0.9765, 0.215, 0.7687], ["Ga", 0.7835, 0.6804, 0.415], ["O", 0.4187, 0.7094, 0.4334], ["O", 0.8015, 0.0833, 0.7495], ["Ge", 0.479, 0.4734, 0.5625], ["O", 0.2111, 0.2884, 0.2139], ["O", 0.3454, 0.7864, 0.5126], ["O", 0.1404, 0.0275, 0.3967], ["O", 0.7605, 0.3682, 0.2319], ["Ge", 0.1424, 0.2961, 0.2709], ["O", 0.1563, 0.5316, 0.4109], ["Ga", 0.9229, 0.5087, 0.2442], ["Ga", 0.2811, 0.7065, 0.7168], ["Ge", 0.3239, 0.8802, 0.6189], ["O", 0.8143, 0.3924, 0.5302], ["Ge", 0.8814, 0.4392, 0.3661], ["Ge", 0.5042, 0.928, 0.5311], ["O", 0.2904, 0.705, 0.3194], ["Ga", 0.9376, 0.3514, 0.6725], ["Ga", 0.2714, 0.8603, 0.3026], ["O", 0.7951, 0.2003, 0.6491], ["Ge", 0.2242, 0.5997, 0.262], ["O", 0.8159, 0.7666, 0.7886], ["Ga", 0.0593, 0.9343, 0.7027], ["H", 0.2601, 0.2409, 0.2192], ["H", 0.1339, 0.7426, 0.2305], ["H", 0.9064, 0.0497, 0.2469], ["H", 0.7459, 0.2861, 0.2477], ["H", 0.1074, 0.6348, 0.8841], ["H", 0.3477, 0.0208, 0.8866], ["H", 0.3071, 0.2011, 0.8334], ["H", 0.9391, 0.7889, 0.8502]]}, "structure_after_r2scan": {"lattice_angstrom": [[11.424, 0.0, 0.0], [-5.712, 9.894, 0.0], [0.0, 0.0, 26.952]], "sites_fractional": [["W", 0.1894, 0.6266, 0.0606], ["Se", 0.8556, 0.2935, 0.999], ["Se", 0.8569, 0.2937, 0.1229], ["W", 0.3563, 0.9609, 0.0609], ["Se", 0.0217, 0.6268, 0.9994], ["Se", 0.0221, 0.6272, 0.1225], ["W", 0.1889, 0.1264, 0.0605], ["Se", 0.8565, 0.7943, 0.9984], ["Se", 0.8555, 0.7935, 0.1226], ["W", 0.355, 0.4599, 0.0598], ["Se", 0.0227, 0.127, 0.9985], ["Se", 0.0225, 0.1269, 0.1225], ["W", 0.5233, 0.7937, 0.0608], ["Se", 0.1887, 0.4607, 0.998], ["Se", 0.1901, 0.4609, 0.1222], ["W", 0.5244, 0.2942, 0.0604], ["Se", 0.1894, 0.9601, 0.9988], ["Se", 0.1893, 0.9606, 0.123], ["W", 0.6895, 0.6271, 0.0603], ["Se", 0.3562, 0.2927, 0.9983], ["Se", 0.3575, 0.294, 0.1213], ["W", 0.856, 0.9603, 0.0607], ["Se", 0.5227, 0.6274, 0.9982], ["Se", 0.5213, 0.6249, 0.1216], ["W", 0.6895, 0.1268, 0.0611], ["Se", 0.3569, 0.794, 0.9995], ["Se", 0.3565, 0.7939, 0.1226], ["W", 0.8547, 0.4598, 0.061], ["Se", 0.5236, 0.1271, 0.999], ["Se", 0.5231, 0.1276, 0.123], ["W", 0.0225, 0.7945, 0.0608], ["Se", 0.69, 0.4606, 0.9983], ["Se", 0.6889, 0.4613, 0.1228], ["W", 0.0235, 0.2942, 0.0605], ["Se", 0.6893, 0.9606, 0.9988], ["Se", 0.6897, 0.9598, 0.1231], ["O", 0.3027, 0.3485, 0.7512], ["Ge", 0.2337, 0.4328, 0.4133], ["Ge", 0.8676, 0.6794, 0.6379], ["Ge", 0.7688, 0.8251, 0.2681], ["O", 0.3785, 0.6486, 0.2289], ["O", 0.1245, 0.8655, 0.3243], ["O", 0.9018, 0.9655, 0.2414], ["O", 0.7126, 0.1165, 0.3056], ["Ga", 0.5871, 0.5255, 0.6654], ["O", 0.3704, 0.9619, 0.9059], ["O", 0.5845, 0.9786, 0.397], ["O", 0.0197, 0.796, 0.6638], ["Ge", 0.4208, 0.0259, 0.7217], ["O", 0.6206, 0.4576, 0.559], ["O", 0.0153, 0.3663, 0.8018], ["Ge", 0.4837, 0.4829, 0.349], ["Ge", 0.5193, 0.6591, 0.2561], ["Ga", 0.0414, 0.5114, 0.4621], ["Ge", 0.8077, 0.9187, 0.7688], ["O", 0.6516, 0.9257, 0.6689], ["O", 0.834, 0.8863, 0.5472], ["Ge", 0.5809, 0.336, 0.394], ["O", 0.9177, 0.0685, 0.3542], ["O", 0.6676, 0.7079, 0.2209], ["O", 0.6434, 0.8722, 0.79], ["O", 0.3728, 0.5265, 0.3754], ["Ga", 0.1875, 0.345, 0.5383], ["O", 0.5479, 0.6026, 0.8298], ["O", 0.9621, 0.5694, 0.321], ["O", 0.3669, 0.1176, 0.7561], ["O", 0.5218, 0.1577, 0.3924], ["O", 0.4558, 0.7879, 0.8676], ["O", 0.273, 0.4614, 0.4757], ["Ge", 0.5102, 0.7295, 0.8187], ["O", 0.2576, 0.8372, 0.8174], ["O", 0.1025, 0.8633, 0.4702], ["Ga", 0.3695, 0.6392, 0.5018], ["O", 0.4655, 0.5213, 0.622], ["O", 0.3671, 0.6402, 0.7764], ["Ga", 0.7889, 0.9009, 0.6497], ["Ge", 0.7072, 0.464, 0.5053], ["O", 0.274, 0.5452, 0.5591], ["O", 0.5291, 0.6298, 0.5225], ["O", 0.1731, 0.1232, 0.6863], ["Ge", 0.0904, 0.7604, 0.7969], ["Ga", 0.0847, 0.2002, 0.6539], ["O", 0.268, 0.723, 0.6455], ["Ga", 0.3478, 0.2368, 0.717], ["O", 0.9661, 0.2221, 0.2668], ["Ga", 0.5972, 0.8501, 0.4301], ["O", 0.1562, 0.3388, 0.611], ["Ga", 0.9747, 0.488, 0.7773], ["O", 0.0377, 0.8474, 0.8533], ["Ga", 0.6672, 0.5979, 0.7852], ["Ge", 0.8757, 0.1805, 0.3236], ["O", 0.7415, 0.7275, 0.6349], ["O", 0.9667, 0.0577, 0.797], ["O", 0.8232, 0.7563, 0.3152], ["O", 0.6133, 0.8878, 0.5005], ["O", 0.5182, 0.0763, 0.5041], ["O", 0.9619, 0.6987, 0.2452], ["Ge", 0.1202, 0.8733, 0.4052], ["O", 0.7742, 0.2084, 0.4498], ["O", 0.8905, 0.9347, 0.7083], ["O", 0.8988, 0.4967, 0.4278], ["O", 0.4875, 0.9382, 0.595], ["Ga", 0.1858, 0.8139, 0.5138], ["O", 0.4912, 0.509, 0.2862], ["O", 0.7534, 0.5294, 0.6712], ["Ga", 0.6799, 0.372, 0.7193], ["O", 0.8063, 0.1285, 0.5488], ["O", 0.2332, 0.7762, 0.2389], ["Ge", 0.3152, 0.8101, 0.8743], ["O", 0.6085, 0.348, 0.4594], ["O", 0.8578, 0.3962, 0.7235], ["O", 0.4327, 0.3175, 0.3667], ["O", 0.2355, 0.1317, 0.8535], ["O", 0.2087, 0.4649, 0.299], ["O", 0.6149, 0.7998, 0.298], ["Ge", 0.0931, 0.1345, 0.3656], ["O", 0.033, 0.2807, 0.7023], ["O", 0.1837, 0.2089, 0.3114], ["O", 0.9498, 0.7415, 0.3873], ["Ga", 0.9718, 0.5342, 0.5686], ["O", 0.5142, 0.3385, 0.6864], ["O", 0.6736, 0.4469, 0.7773], ["O", 0.8981, 0.6376, 0.5801], ["Ge", 0.9619, 0.729, 0.3102], ["O", 0.9404, 0.3297, 0.3586], ["O", 0.2603, 0.8473, 0.401], ["O", 0.3334, 0.9969, 0.6645], ["Ga", 0.5914, 0.1086, 0.4434], ["Ga", 0.7074, 0.763, 0.5071], ["O", 0.5985, 0.1476, 0.7144], ["O", 0.7283, 0.8046, 0.4376], ["Ge", 0.7069, 0.0863, 0.6929], ["O", 0.2119, 0.8852, 0.5749], ["O", 0.5516, 0.5911, 0.7244], ["O", 0.0661, 0.1635, 0.524], ["O", 0.4174, 0.8773, 0.7346], ["Ga", 0.0948, 0.0101, 0.8196], ["O", 0.0322, 0.4849, 0.6234], ["O", 0.0805, 0.6243, 0.5152], ["Ge", 0.8427, 0.2588, 0.5073], ["O", 0.94, 0.0529, 0.6199], ["Ga", 0.2965, 0.7131, 0.3881], ["O", 0.7113, 0.3726, 0.3515], ["O", 0.1023, 0.9066, 0.7637], ["O", 0.634, 0.5427, 0.3862], ["Ga", 0.2269, 0.5324, 0.6243], ["Ge", 0.9183, 0.0609, 0.5534], ["O", 0.2804, 0.5476, 0.6922], ["O", 0.1262, 0.2639, 0.4085], ["O", 0.1899, 0.6565, 0.8989], ["O", 0.7692, 0.6312, 0.4827], ["O", 0.4295, 0.0251, 0.2972], ["O", 0.9563, 0.606, 0.8177], ["O", 0.3431, 0.3328, 0.5403], ["O", 0.0172, 0.3692, 0.503], ["O", 0.0794, 0.5125, 0.2295], ["O", 0.1147, 0.6567, 0.7457], ["Ga", 0.5602, 0.067, 0.3399], ["Ge", 0.3757, 0.5183, 0.738], ["Ga", 0.9725, 0.2183, 0.7677], ["Ga", 0.7842, 0.687, 0.4142], ["O", 0.4204, 0.7162, 0.4336], ["O", 0.7991, 0.0872, 0.747], ["Ge", 0.4772, 0.4782, 0.5609], ["O", 0.2159, 0.3093, 0.2141], ["O", 0.3447, 0.793, 0.5125], ["O", 0.1394, 0.0344, 0.3972], ["O", 0.766, 0.3848, 0.2359], ["Ge", 0.1449, 0.3077, 0.2711], ["O", 0.1571, 0.5395, 0.4089], ["Ga", 0.9309, 0.5249, 0.2414], ["Ga", 0.2814, 0.7089, 0.7175], ["Ge", 0.3209, 0.8825, 0.6183], ["O", 0.8126, 0.397, 0.5307], ["Ge", 0.8808, 0.4417, 0.3663], ["Ge", 0.504, 0.9333, 0.5311], ["O", 0.2927, 0.7192, 0.3199], ["Ga", 0.9364, 0.3556, 0.671], ["Ga", 0.2773, 0.8727, 0.2984], ["O", 0.7944, 0.2047, 0.6469], ["Ge", 0.2293, 0.6091, 0.2629], ["O", 0.8137, 0.7708, 0.7855], ["Ga", 0.0593, 0.9397, 0.7018], ["H", 0.2663, 0.2621, 0.216], ["H", 0.1449, 0.7576, 0.2264], ["H", 0.9096, 0.0542, 0.2461], ["H", 0.7642, 0.2996, 0.2334], ["H", 0.0996, 0.6427, 0.8953], ["H", 0.3378, 0.0159, 0.8895], ["H", 0.297, 0.2128, 0.8359], ["H", 0.9403, 0.7913, 0.8551]]}, "definitions": "The barrier for holes is the channel's valence edge less the insulator's, and that for electrons is the insulator's conduction edge less the channel's. By our own rule, the glass's valence edge passes over one filled level for every 20 anions, which in oxides usually puts it 0.2 to 0.7 eV under the highest, and with nitrogen can put it further. Its conduction edge passes over up to as many empty levels that are spread over fewer than ten atoms.", "run_times": ["r²SCAN and HSE06 on the channel in our DFT code, 2 runs (3 to 12 atoms): 24 to 45 s each on 16 vCPUs (AMD EPYC, Intel Xeon).", "melt, quench and vibrations of the glass with PET-MAD, 6 runs (121 atoms): 2,580 to 3,208 s each on 4 vCPUs (AMD EPYC).", "r²SCAN relaxation of the glass in our DFT code, 6 runs (121 atoms): 182 to 1,149 s each on 16 vCPUs (AMD EPYC, Intel Xeon).", "levels of the glass in our DFT code, once with HSE06 and twice with dielectric-dependent PBE0, 6 runs (121 atoms): 630 to 1,525 s each on 16 vCPUs (AMD EPYC, Intel Xeon).", "melt and quench of the film with PET-MAD, 16 runs (155 atoms): 2,557 to 3,363 s each on 4 vCPUs (AMD EPYC).", "relaxation of the sheet on the film with PET-MAD and D3, 16 runs (191 atoms): 334 to 988 s each on 4 vCPUs (AMD EPYC).", "r²SCAN+rVV10 relaxation of the stack in our DFT code, 16 runs (191 atoms): 135 to 217 s each on 16 vCPUs (AMD EPYC, Intel Xeon)."]}